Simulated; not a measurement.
{"material": "amorphous Lu₀.₇Ba₀.₃O₁.₃₅ on 4H-SiC", "family": "amorphous insulators on GaN and silicon carbide", "design": {"channel": "4H-SiC", "host": "Lu", "guest": "Ba", "share": 0.3, "nitrogen": 0}, "what": "band alignment of amorphous Lu₀.₇Ba₀.₃O₁.₃₅ on 4H-SiC(0001)", "method": "The line-up is the mean of 10 stacks in r²SCAN, and the insulator's edges are the median of 6 vibrating cells in dielectric-dependent PBE0. All were quenched with the learned potential PET-MAD. The channel's edges are HSE06's, with spin–orbit coupling. The code is our DFT code, but for the channel's lattice and spin–orbit shift and the permittivity, which are VASP's. The interfaces are abrupt, with no interlayer. A stack has a gap if r²SCAN gives it over 0.3 eV at its one k-point. The others are averaged in, and the barriers are unsound if they are the majority. The optical permittivity is from r²SCAN in VASP.", "check_against_measurements": {"summary": "Barriers for holes were compared with 18 photoemission values from three groups, mostly of simple oxides on GaN. A change of insulator within one group's values was 0.63 eV off, against 1.03 eV for predicting no change, but among the metal oxides alone it was hardly better than predicting no change. Barriers for electrons failed the same check (1.6 eV off, no better than no change), and oxynitrides, the interface's own dipole and the other properties are unchecked.", "properties": {"barrier for holes": {"bar": "missed, with an error in a change of 0.63 eV, where 0.5 was allowed and predicting no change gives 1.03", "least_change_taken_as_resolved": "0.65 eV"}}, "failed": {"barrier for electrons": "an error in a change of 1.63 eV, against a bar of 0.50 and 1.60 for predicting no change"}}, "known_limit": "Against 12 measured cases on GaN and SiC, ten of this method's conduction edges were within about 0.8 eV, as often high as low. MgO's was about 3 eV too low, and that of an oxide of Al and Ti 1.5 eV too high. So a change in the barrier for electrons between insulators was no better than predicting none.", "caveats": ["By our own rule, a cell is partly crystallised if its cations' strongest Bragg peak is over half a perfect crystal's. Glassy ones have 0.15 to 0.4 of it, and some lie between.", "The hybrid's gaps of these glasses can miss those of real films by about 2 eV either way. Silica's is 9.9 eV against a measured 8.9 (Afanas'ev and Stesmans, 2000), and MgO's barriers on GaN are 2.3 eV for holes and 0.1 for electrons, against a measured 1.2 and 2.8 (Supardan and colleagues, 2019)."], "percent_of_stacks_with_a_gap": 100.0, "channel_gap_ev": 3.137, "values": {"electron_barrier_ev": 0.315, "hole_barrier_ev": 1.847, "insulator_gap_ev": 5.299, "density_g_cm3": 7.71, "optical_permittivity": 3.572}, "standard_errors_of_sampling": {"electron_barrier_ev": 0.127, "hole_barrier_ev": 0.116, "insulator_gap_ev": 0.075, "density_g_cm3": 0.028, "optical_permittivity": 0.015}, "partly_crystallised_but_counted_with_the_rest": {"stacks": "0 of 10", "cells_of_the_glass": "0 of 6"}, "definitions": "The barrier for holes is the channel's valence edge less the insulator's, and that for electrons is the insulator's conduction edge less the channel's. By our own rule, the glass's valence edge passes over one filled level for every 20 anions, which in oxides usually puts it 0.2 to 0.7 eV under the highest, and with nitrogen can put it further. Its conduction edge passes over up to as many empty levels that are spread over fewer than ten atoms.", "run_times": ["r²SCAN and HSE06 on the channel's crystal in our DFT code (8 atoms): 8 s on 16 vCPUs (Intel Xeon).", "melt, quench and vibrations of the glass with PET-MAD, 6 runs (94 atoms): 1,354 to 1,436 s each on 4 vCPUs (AMD EPYC).", "r²SCAN relaxation of the glass in our DFT code, 6 runs (94 atoms): 343 to 1,235 s each on 16 vCPUs (AMD EPYC, Intel Xeon).", "levels of the glass in our DFT code, once with HSE06 and twice with dielectric-dependent PBE0, 6 runs (94 atoms): 731 to 1,010 s each on 16 vCPUs (Intel Xeon).", "melt and quench of the insulator on the channel with PET-MAD, 10 runs (274 atoms): 994 to 2,173 s each on 16 vCPUs (AMD EPYC).", "r²SCAN relaxation of the stack in our DFT code, 10 runs (370 atoms): 342 to 530 s each on 16 vCPUs (AMD EPYC, Intel Xeon)."]}